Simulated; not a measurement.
{"formula": "Ra2La4CuPtO10", "space_group": "Cmmm", "property": "electric field gradients and quadrupole couplings", "method": {"name": "r²SCAN+U (U = 3 eV on Cu)", "program": "dft", "known_error": "In our tests on 74 crystals, none a known magnet or with a U, 83 quadrupole couplings lay typically 10% from the measured ones, but small ones can be far off, and in four salts with nearly degenerate d orbitals Fe's Mössbauer splittings were mostly 1.6 to 3 times too large."}, "notes": ["The gradients are for atoms at rest. Vzz is the tensor's principal value of largest size. A coupling is the size of eQVzz/h, for the isotope's tabulated quadrupole moment Q (Stone, IAEA, INDC(NDS)-0833, 2021). A site's number counts its element's sites in the structure's order.", "Spin–orbit coupling is left out, which can move the gradients at and beside Pt. In our tests it moved some heavy elements' by next to nothing, and Bi's in Bi₂Se₃ by over half.", "We haven't compared a gradient at Ra with measurement, so the known error doesn't cover it.", "The gradients are those of the magnetic state, whose order, uneven filling of the orbitals or slight distortion can give a site a gradient or an asymmetry that the structure's symmetry forbids. Where it makes a site's atoms differ, the largest is given. An NQR line leaves out the hyperfine field of that order, which would split it.", "The remaining notes are on the crystal's structure and ground state.", "Nearly all the compounds of Ra from which the hull is built are copies of like elements' compounds, so a missing competing phase is likelier than usual.", "In our tests on ten oxides and oxychlorides of divalent Cu, the gap in r²SCAN with a U missed measured ones by 0.4 eV on average, and was from 1.0 too narrow to 0.4 too wide.", "With spin–orbit coupling a gap in r²SCAN+U is usually too narrow, so it needn't be nearer the real one than the gap without.", "r²SCAN+U can choose the wrong magnetic order, or give one to a crystal that really has none.", "Where Cu is beyond divalent, the gap and the moments can be false: r²SCAN with a U gave both to LaCuO₃, whose films are paramagnetic metals (Wang et al., arXiv:2504.07369, 2025)."], "caution": "Some of these results are doubtful; see the notes after them.", "values": {"sites": {"Ra": {"Vzz_1e21_V_per_m2": -15.1, "asymmetry": 0.58}, "La1": {"Vzz_1e21_V_per_m2": 7.75, "asymmetry": 0.09, "isotope": "139La", "quadrupole_coupling_size_MHz": 38.6, "highest_NQR_line_MHz": 8.27}, "La2": {"Vzz_1e21_V_per_m2": 10.6, "asymmetry": 0.28, "isotope": "139La", "quadrupole_coupling_size_MHz": 53.0, "highest_NQR_line_MHz": 11.3}, "Cu": {"Vzz_1e21_V_per_m2": -1.85, "asymmetry": 0.86, "Vzz_axis": "along a", "isotope": "63Cu", "quadrupole_coupling_size_MHz": 9.83, "highest_NQR_line_MHz": 5.48}, "Pt": {"Vzz_1e21_V_per_m2": null}, "O1": {"Vzz_1e21_V_per_m2": 0.29, "asymmetry": 0.43, "isotope": "17O", "quadrupole_coupling_size_MHz": 0.179, "highest_NQR_line_MHz": 0.052}, "O2": {"Vzz_1e21_V_per_m2": 4.31, "asymmetry": 0.41, "isotope": "17O", "quadrupole_coupling_size_MHz": 2.67, "highest_NQR_line_MHz": 0.776}, "O3": {"Vzz_1e21_V_per_m2": 7.94, "asymmetry": 0.02, "isotope": "17O", "quadrupole_coupling_size_MHz": 4.92, "highest_NQR_line_MHz": 1.47}}}, "structure": {"cell": {"a": 9.737, "b": 9.83, "c": 5.947}, "sites": [["Ra", "4e", 0.25, 0.25, 0], ["La", "4h", 0.173, 0, 0.5], ["La", "4j", 0, 0.3223, 0.5], ["Cu", "2a", 0, 0, 0], ["Pt", "2b", 0.5, 0, 0], ["O", "4f", 0.25, 0.25, 0.5], ["O", "8n", 0, 0.1358, 0.2417], ["O", "8o", 0.3583, 0, 0.2468]], "relaxed_in": "r²SCAN+U (U = 3 eV on Cu)", "starting_structure": "a guess, made by putting other elements into another crystal's structure, with its cell estimated from like compounds, by learned potentials and a fit to DFT's volumes"}, "ground_state": {"method": "r²SCAN+U", "program": "dft", "energy_above_hull_meV_per_atom": 0, "magnetic_order": "ferromagnetic", "kind_of_order_is_decided_in_this_method": false}, "notes_on_the_results": {"notes": ["In 10²¹ V/m², Vzz comes out as +18.8 (asymmetry 0.27) at Pt. That isn't given as a value, since it's what is left of large parts that cancel, on which our codes have disagreed.", "By Löwdin's projections, Cu's d orbitals hold 9.33 electrons, and dxy + dx²−y² − (dxz + dyz)/2 − dz² is −0.51, with z along the axis of Vzz. These counts move charge from anions to cations, so they compare only between sites with like neighbours, and to about 0.03 electron. A positive imbalance makes Vzz more positive, but uneven p orbitals, which aren't counted, often outweigh it.", "Where the asymmetry is near 1, Vzz's sign and axis say little.", "The remaining notes are on the crystal's structure and ground state.", "The magnetic order is undecided, since the lowest states are too close to rank with confidence.", "The electrons with a U may settle in several states, and this is the lowest that a search found in this cell."]}, "run_times": {"this_property": ["r²SCAN+U single point with electric field gradients (18 atoms, 128 k-points, spin-polarised): 42 s on 16 vCPUs (Intel Xeon).", "r²SCAN+U single point (18 atoms, 128 k-points, spin-polarised): 66 s on 16 vCPUs (Intel Xeon).", "Together these used 29 vCPU-minutes."]}}